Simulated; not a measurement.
{"formula": "HfSiO4", "space_group": "I4_1/amd", "property": "Seebeck coefficient against doping and temperature", "of": {"carriers": "electrons"}, "method": {"name": "Boltzmann equation at a constant relaxation time, on HSE06's bands with spin–orbit coupling, as our own script fitted them to its levels and r²SCAN's", "program": "The DFT code and BoltzTraP2 26.3.1", "known_error": "In our only tests with gaps over 1 eV in r²SCAN, on three oxides and TiCoSb, whose gaps reach 2.2 eV, it fell short of all 14 measured coefficients, typically by a third."}, "notes": ["BoltzTraP2 interpolated the bands from 180 k-points that symmetry leaves distinct, and misses further points near the edges by about 1 meV.", "Each mass is that of one parabolic band with as many electrons and the same conductivity or Seebeck coefficient.", "The values without an axis are for grains of all orientations side by side.", "While one sign of carrier conducts, the coefficient depends on how the relaxation time changes with energy, and not on its length. The second set of values has scattering in proportion to the density of states, which in doped crystals missed measurements by more, nearly always falling short, and sometimes had the wrong sign.", "Doping only moves the Fermi level in the static crystal's bands, which is crude at 10²¹ per cm³. Phonon drag and polarons are left out, and whether the crystal can be so doped or so heated isn't calculated.", "The remaining notes are on the crystal's structure and ground state.", "The gap in r²SCAN is typically 20 to 30% too narrow, by our tests."], "caution": "Some of these results are doubtful; see the notes after them.", "structure": {"origin_choice": 2, "cell": {"a": 6.582, "c": 5.971}, "sites": [["Hf", "4a", 0, 0.75, 0.125], ["Si", "4b", 0, 0.25, 0.375], ["O", "16h", 0, 0.0654, 0.1949]], "relaxed_in": "r²SCAN", "starting_structure": "a measured one from the Crystallography Open Database"}, "values": {"net_doping_per_cm3": [1e+18, 1e+19, 1e+20, 1e+21], "seebeck_coefficient_microvolt_per_K": {"300 K": [-768, -569, -370, -170], "600 K": [-819, -620, -422, -222], "900 K": [-846, -648, -449, -250]}, "seebeck_coefficient_with_scattering_by_density_of_states_microvolt_per_K": {"300 K": [-752, -554, -356, -158], "600 K": [-802, -603, -405, -205], "900 K": [-829, -631, -432, -233]}, "seebeck_coefficient_by_axis_microvolt_per_K": {"a": {"300 K": [-768, -570, -371, -170], "600 K": [-819, -620, -422, -222], "900 K": [-846, -647, -449, -249]}, "c": {"300 K": [-737, -539, -341, -150], "600 K": [-812, -613, -415, -221], "900 K": [-859, -661, -462, -267]}}, "conductivity_over_relaxation_time_1e18_per_ohm_m_s": {"300 K": [0.013, 0.13, 1.3, 13], "600 K": [0.013, 0.13, 1.3, 13], "900 K": [0.012, 0.12, 1.2, 11]}, "conductivity_over_relaxation_time_by_axis_1e18_per_ohm_m_s": {"a": {"300 K": [0.018, 0.18, 1.8, 20], "600 K": [0.019, 0.19, 1.9, 19], "900 K": [0.017, 0.17, 1.7, 17]}, "c": {"300 K": [0.0012, 0.012, 0.12, 1.1], "600 K": [0.001, 0.01, 0.1, 0.98], "900 K": [0.00094, 0.0094, 0.094, 0.92]}}, "fermi_level_above_the_conduction_band_bottom_eV": {"300 K": [-0.17, -0.11, -0.05, 0.02], "600 K": [-0.38, -0.27, -0.15, -0.01], "900 K": [-0.62, -0.44, -0.26, -0.07]}, "conductivity_mass_in_electron_masses": {"300 K": [2.2, 2.2, 2.2, 2.1], "600 K": [2.2, 2.2, 2.2, 2.2], "900 K": [2.4, 2.4, 2.4, 2.5]}, "seebeck_mass_in_electron_masses": {"300 K": [8.4, 8.3, 8.2, 7.3], "600 K": [6.2, 6.2, 6.2, 5.8], "900 K": [5.1, 5.1, 5.1, 4.9]}, "highest_power_factor_over_relaxation_time_1e10_W_per_m_K2_s": {"300 K": 38, "600 K": 62, "900 K": 71}, "doping_at_that_power_factor_per_cm3": {"300 K": 1e+21, "600 K": 1e+21, "900 K": 1e+21}, "seebeck_coefficient_at_that_power_factor_microvolt_per_K": {"300 K": -170, "600 K": -222, "900 K": -250}, "gap_of_these_bands_eV": 7.24}, "ground_state": {"method": "r²SCAN", "program": "dft", "energy_above_hull_meV_per_atom": 0, "magnetic_order": "none"}, "notes_on_the_results": {"notes": ["The bands are r²SCAN's, corrected by a fit to HSE06's own levels at 42 k-points. Near the edges the fit misses a point that is left out of it by about 3 meV, on average.", "The bands have a gap of 7.24 eV, against a gap of 5.99 eV in r²SCAN with spin–orbit coupling.", "Within 0.3 eV of their bottom, the conduction bands have minima at the zone-boundary point k = (0.5, 0.5, 0.5) (2 valleys) and at the zone-boundary point k = (0.5, 0.5, 0) (2 valleys, 0.02 eV higher). Here k is in the reciprocal axes of the conventional cell. Valleys with a barrier of under 15 meV between them count as one.", "The highest power factor is sought among the dopings of 10¹⁷ to 10²¹ per cm³ that give the coefficient the carriers' own sign, and leave the Fermi level within 0.5 eV of the gap. At 300, 600 and 900 K it is still rising at one of those limits."]}, "run_times": {"this_property": ["r²SCAN+SOC single point with band energies, 4 runs (12 atoms, 4×4×4 k-mesh): from 16 s (bands at 40 k-points) to 38 s (bands at 73 k-points) on 16 vCPUs (AMD EPYC), summing to 95 s.", "r²SCAN+SOC single point with band energies, 2 runs (12 atoms, 4×4×4 k-mesh): 36 s (bands at 6 k-points) and 43 s (bands at 10 k-points) on 4 vCPUs (AMD EPYC).", "Gaussian-process model of a hybrid's correction to the bands, 3 runs: 1 s each on 4 vCPUs (AMD EPYC), summing to 3 s.", "HSE06+SOC single point with band energies, 2 runs (12 atoms, 3×3×3 k-mesh, light settings): 3.3 min (bands at 20 k-points) and 5.7 min (bands at 16 k-points) on 16 vCPUs (AMD EPYC).", "BoltzTraP2, band interpolation and Boltzmann transport (12 atoms, 13 bands, 180 irreducible k-points): 10 s on 4 vCPUs (AMD EPYC).", "BoltzTraP2, band interpolation and search for valleys (12 atoms, 13 bands, 180 irreducible k-points): 3 s on 4 vCPUs (AMD EPYC).", "Together these used 2.9 vCPU-hours."]}}